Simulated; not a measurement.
{"title": "On fluorinated wurtzite ZnO(10-10), with 11.9 F per nm², one Zn atom takes 1 acac in exchange for the surface's halide", "sort": "ligand exchange", "process": "A model of a step in thermal atomic layer etching. Materials and reagents are varied systematically, so this pair needn't be a known or workable etch.", "surface": "fluorinated wurtzite ZnO(10-10), with 11.9 F per nm². The reacting atom is one of the top Zn atoms, chosen for its bonds to F. It starts with 4 F and 1 O as neighbours, of which no F is terminal.", "notation": "Each energy is that of its equation's right side less the left, so it's negative where energy is released. What isn't in square brackets is a gas. acac is acetylacetonate.", "series": [{"series": "On fluorides and fluorinated surfaces, a metal atom takes 1 acac in exchange for the surface's halide", "what_changes": "the surface", "here": "fluorinated wurtzite ZnO(10-10), with 11.9 F per nm²"}, {"series": "On fluorinated wurtzite ZnO(10-10), with 11.9 F per nm², one Zn atom takes 1 of an anionic ligand in exchange for the surface's halide", "what_changes": "the ligand", "here": "acac"}, {"series": "On fluorinated wurtzite ZnO(10-10), with 11.9 F per nm², one Zn atom takes one acac after another", "what_changes": "their number", "here": 1}], "method": {"slab": "The slab was cut from the bulk crystal, with 4 bilayers, of which the lowest 2 are held. Some of the top layer's O were each exchanged for two F, at places that were sought with the learned potential PET-MAD and ranked in r²SCAN+rVV10. That layer is an oxyfluoride, with about a quarter of the F below the surface. Its back has the same ending, which is held too. For this record DFT relaxed all but the 72 held atoms of the slab's 144 (Zn₆₄O₄₈F₃₂), in a periodic cell of 12.23 by 12.23 Å at 116° (1.34 nm²) that is 32.5 Å high.", "dft": "Plane-wave PAW DFT in our DFT code, with a cutoff of 570 eV (around which the plane waves fade out), the Γ point alone, Gaussian smearing of 0.02 eV and a dipole correction. Each gas is one molecule in a box, at the same cutoff. Structures were converged on r²SCAN+rVV10's own forces, to 0.03 eV/Å unless a doubt says otherwise, by our optimiser, in which a learned potential only chooses the next point. Each energy is then a single point with a search for lower electronic states, magnetic ones included. The values in HSE06-D3(BJ), rev-vdW-DF2, RPBE and ωB97M-V are such single points on r²SCAN+rVV10's structures, and not those methods' own minima or saddles. RPBE has no dispersion term, so can put a state that dispersion binds, as it does a large adsorbed molecule, far too high.", "search": "Each changed surface was searched with the potential PET-MAD-S 1.6, learned from r²SCAN without spin, with D3(BJ) added, in 240 to 624 relaxations from random starts, short hot dynamics, ligands placed anew and hops of anions. Only forms in which every ligand is whole and bonded to the reacting atom, and no other metal atom has moved by over 1.6 Å, were counted. Those counts include a deeper search, from new starts and with more moves of anions, for the surface without its Zn atom and 2 F. The vacancy was also searched without the limit on moves, which gained 0.1 eV at most. More starts were then made from these states' forms and their relatives' (with other ligands, or more or fewer, on this slab or a like one), and most were first relaxed and ranked with a second learned potential. Such a start led DFT to the given form of [the surface with 1 acac on its Zn atom and 1 F fewer]. This record's counts and times leave out that ranking, and the starts that weren't kept. Molecules' shapes and spins were searched with the learned potential OrbMol-v2. DFT relaxed the lowest one or few of each, and its own lowest is given. A lower form may exist."}, "known_errors": ["This sort missed our check against the temperatures at which chlorosilanes and TiCl₄ begin to etch fluoride powders, which tests only an order. Over 17 cases, the energy of an atom's whole removal from one flat face in r²SCAN+rVV10 put 28 of 38 like pairs (74%) in the measured order, where the mark was 75% and chance gives 50%. Those cases rest on seven slabs, and no other ligand or sort of surface was tested.", "A search with twice the effort and another seed led DFT to a form of one of the changed surfaces over 0.1 eV lower in 11 of 46 repeated cases (by up to 1.33 eV). Those repeats were made without any deeper search. On halides, slabs with 1.5 to 2.1 times the atoms changed 12 cases' energies by 0.076 eV on average (2.1% of their mean size), and by at most 0.22. VASP, on the same structures and where it found the same total moments, changed 26 cases' energies by 0.035 eV on average (1.3% of their mean size), and by at most 0.18. A finer k-mesh changed 24 cases' energies by 0.007 eV on average (0.2% of their mean size), and by at most 0.08.", "With two or more ligands on the atom, one search alone can miss a far lower form. ", "Molecules and crystals passed our check of the changes between like cases, against measured or tabulated enthalpies, which include the vibrations that these energies lack. r²SCAN+rVV10's mean errors, with their shares of the enthalpies' mean size, were 0.17 eV (5%) for 19 sublimations of halides, 0.10 eV (9%) for 13 gaseous dimers and adducts, 0.31 eV (33%) for 9 gas reactions that each exchange two to four F for Cl (half of it from InF₃ alone) and 0.33 eV (35%) for 4 reactions that form gaseous acetylacetonates. In the first two groups its values mostly lie above the enthalpies. On r²SCAN+rVV10's structures the four shares were 4, 8, 50 and 52% in HSE06-D3(BJ); 11, 10, 39 and 46% in rev-vdW-DF2; 43, 42, 41 and 53% in RPBE; 4, 5, 35 and 24% in ωB97M-V.", "Energies are electronic ones, extrapolated to no smearing, with no zero-point, thermal or entropy terms and no spin–orbit coupling. They hold for this slab and coverage, and the slab's size wasn't varied for this case.", "These are differences between minima. No barrier was calculated, nor any decomposition of the ligands, and each gas is the one written molecule, though some would condense or form larger ones."], "values": [{"quantity": "energy to take up the last ligand from its acid", "definition": "[the starting surface] + Hacac → [the surface with 1 acac on its Zn atom and 1 F fewer] + HF", "eV": {"r²SCAN+rVV10": -1.22, "HSE06-D3(BJ)": -1.05, "rev-vdW-DF2": -0.88, "RPBE": 0.4, "ωB97M-V": -1.32}, "agreement": "The 4 methods with dispersion agree on the sign, and span 0.44 eV, or 36% of r²SCAN+rVV10's value. RPBE, without dispersion, has the opposite sign to r²SCAN+rVV10."}, {"quantity": "energy for the atom to leave with its ligands", "definition": "[the surface with 1 acac on its Zn atom and 1 F fewer] → [the surface without its Zn atom and 2 F] + ZnF(acac)", "eV": {"r²SCAN+rVV10": 3.44, "HSE06-D3(BJ)": 3.08, "rev-vdW-DF2": 2.71, "RPBE": 0.74, "ωB97M-V": 3.41}, "agreement": "The 4 methods with dispersion agree on the sign, and span 0.73 eV, or 21% of r²SCAN+rVV10's value. RPBE, without dispersion, has the same sign as r²SCAN+rVV10."}, {"quantity": "energy for the atom to leave as its plain halide", "definition": "[the starting surface] → [the surface without its Zn atom and 2 F] + ZnF₂", "eV": {"r²SCAN+rVV10": 2.76, "HSE06-D3(BJ)": 2.6, "rev-vdW-DF2": 2.21, "RPBE": 1.41, "ωB97M-V": 2.68}, "agreement": "The 4 methods with dispersion agree on the sign, and span 0.55 eV, or 20% of r²SCAN+rVV10's value. RPBE, without dispersion, has the same sign as r²SCAN+rVV10."}, {"quantity": "energy of the whole removal from this site", "definition": "[the starting surface] + Hacac → [the surface without its Zn atom and 2 F] + ZnF(acac) + HF", "eV": {"r²SCAN+rVV10": 2.22, "HSE06-D3(BJ)": 2.04, "rev-vdW-DF2": 1.83, "RPBE": 1.14, "ωB97M-V": 2.09}, "agreement": "The 4 methods with dispersion agree on the sign, and span 0.39 eV, or 18% of r²SCAN+rVV10's value. RPBE, without dispersion, has the same sign as r²SCAN+rVV10."}, {"quantity": "energy to take up the last ligand from another reagent", "definition": "[the starting surface] + Sn(acac)₂ → [the surface with 1 acac on its Zn atom and 1 F fewer] + SnF(acac)", "eV": {"r²SCAN+rVV10": -1.45, "HSE06-D3(BJ)": -1.28, "rev-vdW-DF2": -1.14, "RPBE": -0.17, "ωB97M-V": -1.47}, "agreement": "The 4 methods with dispersion agree on the sign, and span 0.33 eV, or 23% of r²SCAN+rVV10's value. RPBE, without dispersion, has the same sign as r²SCAN+rVV10."}, {"quantity": "energy of the whole removal from this site by that reagent", "definition": "[the starting surface] + Sn(acac)₂ → [the surface without its Zn atom and 2 F] + ZnF(acac) + SnF(acac)", "eV": {"r²SCAN+rVV10": 1.99, "HSE06-D3(BJ)": 1.81, "rev-vdW-DF2": 1.57, "RPBE": 0.57, "ωB97M-V": 1.94}, "agreement": "The 4 methods with dispersion agree on the sign, and span 0.42 eV, or 21% of r²SCAN+rVV10's value. RPBE, without dispersion, has the same sign as r²SCAN+rVV10."}], "notes": ["With 1 acac, 1 of the surface's own O has changed site. That state's energy includes this, on which the methods can differ much.", "Around the vacancy, 1 of the surface's own O has changed site. That state's energy includes this, on which the methods can differ much."], "states": {"about": "All of these are r²SCAN+rVV10's, unless a key names another method. An atom's number is its place in the cell, and a bonded neighbour is any atom within about 1.3 times the sum of the covalent radii. A slab's gap and edges are those of the whole thin slab at its k-points, surface states and underside included, so they aren't the material's own. Where a molecule has no bound empty level, its LUMO is a state of its box. The dipole is the whole cell's, and is positive where its positive end is on top. Numbers differ from state to state. Positions are those of the reacting atom, its ligands and their bonded neighbours, or of the atoms around a vacancy, with the vacuum along +z.", "each": [{"state": "the starting surface", "formula": "Zn₆₄O₄₈F₃₂", "bonded_neighbours_Å": {"Zn131": "F139 1.92, F144 1.94, F122 2.08, F107 2.23, O117 2.01"}, "bonds_that_tie_it_to_the_surface_Å": {"Zn131": [1.92, 1.94, 2.01, 2.08, 2.23]}, "bader_charges_e": {"Zn131": 1.46}, "gap_eV": {"r²SCAN+rVV10": 1.79, "HSE06-D3(BJ)": 3.08}, "band_edges_from_the_vacuum_eV": {"r²SCAN+rVV10": {"highest_filled": -7.93, "lowest_empty": -6.14}, "HSE06-D3(BJ)": {"highest_filled": -8.88, "lowest_empty": -5.8}}, "dipole_e_Å": -0.04, "positions_Å": "F107 -1.09 4.79 15.83; O117 0.61 7.13 16.27; F122 1.87 4.48 16.88; Zn131 0.19 5.58 17.47; F139 -0.90 4.21 18.26; F144 0.99 6.71 18.82"}, {"state": "the surface with 1 acac on its Zn atom and 1 F fewer", "formula": "Zn₆₄C₅H₇O₅₀F₃₁", "other_starts_relaxed_by_dft_lie_higher_by_eV": [0.41, 0.41, 0.44, 0.49], "bonded_neighbours_Å": {"Zn131": "O117 1.93, O144 2.02, O150 2.02, F122 2.01, F107 2.08"}, "bonds_that_tie_it_to_the_surface_Å": {"Zn131": [1.93, 2.01, 2.08]}, "ligands'_bonds_to_metal_atoms_Å": ["acac: O144–Zn131 2.02, O144–Zn136 2.05, O150–Zn131 2.02, O150–Zn133 2.20"], "rise_from_its_starting_place_Å": -0.19, "bader_charges_e": {"Zn131": 1.42, "O144": -1.23, "O150": -1.24, "sum over the ligands": -0.6}, "gap_eV": {"r²SCAN+rVV10": 1.83, "HSE06-D3(BJ)": 3.09}, "band_edges_from_the_vacuum_eV": {"r²SCAN+rVV10": {"highest_filled": -6.52, "lowest_empty": -4.68}, "HSE06-D3(BJ)": {"highest_filled": -7.39, "lowest_empty": -4.3}}, "dipole_e_Å": 1.04, "positions_Å": "F107 -1.06 4.75 15.92; O117 0.57 7.12 16.17; F122 1.89 4.46 16.91; Zn131 0.27 5.57 17.29; Zn133 1.90 8.09 17.38; Zn136 -1.41 2.67 17.63; O144 -0.91 4.46 18.49; C145 -1.54 5.04 19.50; C146 -2.68 4.28 20.06; C147 -1.21 6.29 20.00; C148 -0.16 7.16 19.64; C149 -0.08 8.52 20.23; O150 0.74 6.85 18.78; H151 -3.12 4.78 20.92; H152 -2.36 3.28 20.35; H153 -3.44 4.16 19.27; H154 -1.87 6.66 20.78; H155 -0.78 8.67 21.05; H156 -0.30 9.24 19.43; H157 0.94 8.72 20.55"}, {"state": "Hacac", "formula": "C₅H₈O₂", "bonded_neighbours_Å": {"H1": "O8 1.03"}, "bader_charges_e": {"H1": 0.65, "O8": -1.2}}, {"state": "HF", "formula": "HF", "bonded_neighbours_Å": {"H1": "F2 0.92"}, "bader_charges_e": {"H1": 0.72, "F2": -0.72}}, {"state": "the surface without its Zn atom and 2 F", "formula": "Zn₆₃O₄₈F₃₀", "other_starts_relaxed_by_dft_lie_higher_by_eV": [0.12, 0.54, 0.57], "bonded_neighbours_Å": {"F141": "Zn113 2.04, Zn101 2.05, Zn132 2.16", "F122": "Zn110 1.92, Zn115 1.98", "Zn113": "O126 1.84, O97 1.94, F124 1.99, F141 2.04", "Zn112": "O127 1.84, O95 1.94, F124 1.99, F106 2.04", "Zn101": "O99 1.93, O79 1.94, O76 1.96, F141 2.05", "Zn135": "O128 1.86, O120 1.96, F139 1.93, F106 2.23", "Zn91": "O78 1.94, O96 1.94, O76 1.95, F106 2.04", "O117": "Zn90 1.93, Zn109 1.94, Zn132 1.97, Zn130 2.05"}, "gap_eV": {"r²SCAN+rVV10": 1.8, "HSE06-D3(BJ)": 3.09}, "dipole_e_Å": 0.03, "positions_Å": "Zn91 -0.54 4.08 14.19; Zn101 1.22 6.85 14.25; Zn112 -2.98 5.39 16.13; Zn113 -1.09 8.41 16.19; O117 2.30 10.07 16.04; F122 2.46 4.15 17.10; Zn135 -1.55 2.36 17.23; F141 0.70 7.43 16.14"}, {"state": "ZnF(acac)", "formula": "ZnC₅H₇O₂F", "bonded_neighbours_Å": {"Zn1": "F2 1.76, O3 1.90, O9 1.90"}, "bader_charges_e": {"Zn1": 1.37, "F2": -0.73, "O3": -1.22, "O9": -1.22}, "homo_lumo_gap_eV": {"r²SCAN+rVV10": 3.91, "HSE06-D3(BJ)": 4.74}, "positions_Å": "Zn1 10.63 10.22 7.35; F2 11.69 10.92 6.13; O3 8.87 10.70 7.89; C4 8.24 10.07 8.80; C5 6.87 10.59 9.09; C6 8.73 8.97 9.52; C7 9.99 8.38 9.37; C8 10.38 7.21 10.22; O9 10.89 8.76 8.54; H10 6.28 10.56 8.17; H11 6.94 11.63 9.39; H12 6.36 10.02 9.87; H13 8.08 8.54 10.27; H14 10.63 6.37 9.57; H15 9.59 6.92 10.91; H16 11.28 7.46 10.78"}, {"state": "ZnF₂", "formula": "ZnF₂", "bonded_neighbours_Å": {"Zn1": "F3 1.71, F2 1.71"}, "bader_charges_e": {"Zn1": 1.36, "F3": -0.68}}, {"state": "Sn(acac)₂", "formula": "SnC₁₀H₁₄O₄", "bonded_neighbours_Å": {"Sn1": "O8 2.15, O22 2.15, O2 2.26, O16 2.26"}, "bader_charges_e": {"Sn1": 1.45, "O22": -1.25}}, {"state": "SnF(acac)", "formula": "SnC₅H₇O₂F", "bonded_neighbours_Å": {"Sn1": "F2 1.96, O9 2.13, O3 2.13"}, "bader_charges_e": {"Sn1": 1.44, "F2": -0.76, "O9": -1.25}}]}, "run_times": ["r²SCAN+rVV10 relaxation in our DFT code, with the learned potential PET-MAD choosing the steps, 13 runs (141 to 157 atoms): 41 to 150 s each on 16 vCPUs (AMD EPYC, AMD EPYC 9755, Intel Xeon 6975P-C).", "r²SCAN+rVV10 single point in our DFT code, with a search for lower electronic states, 13 runs (141 to 157 atoms): 67 to 225 s each on 16 vCPUs (AMD EPYC, AMD EPYC 9755, Intel Xeon 6975P-C).", "search for low forms with the learned potential PET-MAD and D3(BJ), 6 runs (141 to 157 atoms): 1,635 to 4,819 s each on 16 vCPUs (AMD EPYC, Intel Xeon).", "search for low forms with the learned potential PET-MAD and D3(BJ) (144 atoms): 1,918 s on 32 vCPUs (AMD EPYC).", "rev-vdW-DF2 single point in our DFT code, with a search for lower electronic states, 4 runs (141 to 157 atoms): 48 to 154 s each on 16 vCPUs (AMD EPYC, AMD EPYC 9755, Intel Xeon 6975P-C).", "RPBE single point in our DFT code, with a search for lower electronic states, 4 runs (141 to 157 atoms): 33 to 127 s each on 16 vCPUs (AMD EPYC, AMD EPYC 9755, AMD EPYC 9R45).", "HSE06-D3(BJ) single point in our DFT code, with a search for lower electronic states (144 atoms): 15 s on one H200.", "ωB97M-V single point in our DFT code, with a search for lower electronic states (144 atoms): 29 s on one H200.", "HSE06-D3(BJ) single point in our DFT code, with a search for lower electronic states (157 atoms): 19 s on one H100.", "ωB97M-V single point in our DFT code, with a search for lower electronic states (157 atoms): 38 s on one H100.", "search for a molecule's low forms with the learned potential OrbMol-v2, 6 runs (2 to 29 atoms): 10 to 932 s each on 8 vCPUs (AMD EPYC).", "r²SCAN+rVV10 relaxation of a molecule in our DFT code, with the learned potential OrbMol-v2 choosing the steps, 6 runs (2 to 29 atoms): 12 to 823 s each on 16 vCPUs (AMD EPYC).", "r²SCAN+rVV10 single point of a molecule in our DFT code, with a search for lower electronic states, 4 runs (2 to 16 atoms): 30 to 53 s each on 8 vCPUs (AMD EPYC).", "rev-vdW-DF2 single point of a molecule in our DFT code, with a search for lower electronic states, 4 runs (2 to 16 atoms): 16 to 34 s each on 8 vCPUs (AMD EPYC).", "RPBE single point of a molecule in our DFT code, with a search for lower electronic states, 4 runs (2 to 16 atoms): 9 to 20 s each on 8 vCPUs (AMD EPYC).", "HSE06-D3(BJ) single point of a molecule in our DFT code, with a search for lower electronic states, 4 runs (15 to 29 atoms): 13 to 19 s each on one H200.", "ωB97M-V single point of a molecule in our DFT code, with a search for lower electronic states, 4 runs (15 to 29 atoms): 20 to 29 s each on one H200.", "HSE06-D3(BJ) single point of a molecule in our DFT code, with a search for lower electronic states, 2 runs (2 to 3 atoms): 19 to 22 s each on 8 vCPUs (AMD EPYC).", "ωB97M-V single point of a molecule in our DFT code, with a search for lower electronic states, 2 runs (2 to 3 atoms): 60 to 66 s each on 8 vCPUs (AMD EPYC).", "HSE06-D3(BJ) single point in our DFT code, with a search for lower electronic states, 2 runs (141 atoms): 345 to 509 s each on 16 vCPUs (AMD EPYC, Intel Xeon).", "ωB97M-V single point in our DFT code, with a search for lower electronic states, 2 runs (141 atoms): 937 to 1,202 s each on 16 vCPUs (AMD EPYC).", "r²SCAN+rVV10 single point of a molecule in our DFT code, with a search for lower electronic states, 2 runs (16 to 29 atoms): 31 to 47 s each on 16 vCPUs (AMD EPYC).", "rev-vdW-DF2 single point of a molecule in our DFT code, with a search for lower electronic states, 2 runs (16 to 29 atoms): 24 to 32 s each on 16 vCPUs (AMD EPYC).", "RPBE single point of a molecule in our DFT code, with a search for lower electronic states, 2 runs (16 to 29 atoms): 16 to 17 s each on 16 vCPUs (AMD EPYC)."]}